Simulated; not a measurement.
{"formula": "BAsO4", "space_group": "I-4", "property": "point defect", "of": {"defect": "N on O's site"}, "method": {"name": "r²SCAN supercell at one k-point, searched from several starting structures in PBEsol, relaxed in VASP, given its energies by single points in our DFT code, corrected for its size, and set against HSE06's band edges", "program": "VASP 6.6.1 for the supercells' structures, with our DFT code for their energies, our DFT code for the band edges and the permittivity, and pydefect 0.10.1 for the correction", "known_error": "Twenty-four acceptors' levels were 0.26 eV from measured ones on average, and mostly too deep; formation energies were 0.5 eV off for Schottky and Frenkel pairs, nearly all in halides, and a like calculation of neutral oxygen vacancies was 0.8 eV off. All those tests but the oxygen vacancies' had VASP's energies for the supercells, and not our DFT code's. The cells weren't relaxed again in our DFT code, which would usually change the energies only slightly. A capture's relaxation and emission peak are more sensitive to that."}, "notes": ["Charges from +3 to −1 were calculated, in a supercell of 78 atoms whose images lie 10.0 Å apart. There, at one mean-value k-point, away from Γ, VASP relaxed 16 defect structures with PBEsol, and then, with r²SCAN, the best at each charge that the defect held. A relaxation stops, often at its first step in the second functional, once it is predicted to gain under 4 meV more in the first or 8 meV in the second, and that gain is counted. One that runs out of steps may have up to 50 meV left. The size correction (after Kumagai and Oba) uses a static permittivity of 5.1 to 6.0 by axis.", "N₂ and O₂ are taken as no richer than at 1000 K and 1 bar, and all else is at 0 K.", "The remaining notes are on the crystal's structure and ground state.", "The gap in r²SCAN is typically 20 to 30% too narrow, by our tests."], "caution": "Some of these results are doubtful; see the notes after them.", "structure": {"cell": {"a": 4.486, "c": 6.813}, "sites": [["B", "2a", 0, 0, 0], ["As", "2c", 0, 0.5, 0.25], ["O", "8g", 0.1579, 0.2246, 0.1175]], "relaxed_in": "r²SCAN", "starting_structure": "a measured one from the Crystallography Open Database"}, "values": {"host_band_gap_eV": 6.86, "stable_charges": [3, 1, 0, -1], "further_charges_may_be_stable": true, "transition_levels": [{"charges": "+3/+1", "above_valence_band_eV": 1.18, "below_conduction_band_eV": 5.68}, {"charges": "+1/0", "above_valence_band_eV": 1.39, "below_conduction_band_eV": 5.47}, {"charges": "0/-1", "above_valence_band_eV": 3.63, "below_conduction_band_eV": 3.23}], "formation_energy_with_fermi_level_at_valence_band_top_eV": {"+3": null, "+2": null, "+1": null, "0": 4.24, "-1": 7.87}, "formation_energy_with_fermi_level_in_mid_gap_eV": 4.24, "growth_for_these_energies": {"favours_the_defect": "most", "chemical_potentials_from_elements_at_0_K_eV": {"N": -1.03, "O": -1.43}, "in_equilibrium_with": ["N₂ gas at 1000 K and 1 bar", "solid B₂O₃ from the Materials Project", "solid As₂O₃ from the Materials Project"]}, "unpaired_electrons": {"+3": null, "+1": null, "0": 1, "-1": 0}, "capture_of_a_carrier": {"charge_before": -1, "captures": "hole", "zero_phonon_line_eV": 3.63, "relaxation_energy_eV": 1.08, "mean_phonon_energy_meV": 101, "huang_rhys_factor": null, "classical_barrier_to_nonradiative_capture_eV": null, "emission_peak_if_radiative_eV": 2.55, "emission_width_at_300_K_eV": 0.8}}, "ground_state": {"method": "r²SCAN", "program": "our DFT code", "energy_above_hull_meV_per_atom": 0, "magnetic_order": "none"}, "notes_on_the_results": {"notes": ["Aligned by the mean electrostatic potential, HSE06's valence-band top lies 0.86 eV below r²SCAN's, and its conduction-band bottom 0.50 eV above r²SCAN's, whose gap is 5.50 eV with the supercell's settings. Unless it is said below, a deep level stays put while those edges move, so its depth changes by that edge's shift.", "The formation energies and levels are from single points in our DFT code with r²SCAN, at the same k-point, on the structures that VASP relaxed: the perfect cell's and the defect's at charges of +3, +2, +1, 0 and −1. The elements' energies are our DFT code's too, as the chemical potentials are. The structures, the spins, the orbitals that decide which states count and the relaxation that follows a capture are VASP's. So are r²SCAN's own gap and band edges above, and the energy by which the perfect crystal traps a carrier, which therefore compares only roughly with the energies here.", "The level (+3/+1) takes more than one electron at once, but a charge between may be stable, so a negative U isn't shown.", "At a charge of −1, it has 1 B at 1.45 Å and 1 As at 1.68 Å, where O had 1 B at 1.47 Å and 1 As at 1.69 Å. At a charge of 0, with one unpaired electron and 81% of the atoms' spin on one N, it has 1 B at 1.53 Å and 1 As at 1.77 Å, where O had 1 B at 1.47 Å and 1 As at 1.69 Å. At a charge of +1, it has 1 B at 1.50 Å, 1 O at 1.53 Å and 1 As at 1.86 Å, where O had 1 B at 1.47 Å and 1 As at 1.69 Å, and lies 0.5 Å off the site. At a charge of +3, it has 1 O at 1.20 Å and 1 B at 1.56 Å, where O had 1 B at 1.47 Å and 1 As at 1.69 Å (of which 1 As is now 1.99 Å away), and one O atom has moved 2.1 Å towards the defect's site.", "At a charge of −1 the defect can capture a hole from the valence-band top, which frees 3.63 eV. The atoms then move, by 1.7 amu^½ Å in mass-weighted distance, and give 1.08 eV to phonons, so the emission peaks at 2.55 eV. Of that relaxation, 0.33 eV is the correction for the cell's size, mostly for the ions' polarisation beyond it. The motion and its forces are only those within the cell. By the forces that set off that motion, the phonons' mean energy is 101 meV. That makes the band 0.78 eV wide at half its height in the cold, and 0.80 eV at 300 K. The classical barrier to capture and the Huang–Rhys factor are too sensitive to the small forces that were left on the initial structure to be given. Any error in HSE06's gap passes into these energies. Stiff modes rule the phonons' mean energy, so a Huang–Rhys factor made from it would be a lower bound. The hole is taken from its band's edge, though by this method it first traps itself in this crystal, by 0.91 eV, which would lower the zero-phonon line by as much. In our tests in GaN, this method's emission peaks were 0.15 to 0.9 eV too low.", "The size correction reaches 2.7 eV, so the energy at a charge of +3 is less sure. No charge more positive than +3 was calculated, though it may reach one, so a level may be missing, and the formation energy too high. Only the nearest neighbours are listed, so longer bonds may be left out. HSE06 often makes so wide a gap too narrow, by a few tenths of an eV or, in the widest, by over 2 eV, so levels may lie further from one edge or both than is given, and one just inside the true gap may be missed. The edges' error also passes into the formation energies of charged states, and of those with a shallow or localised carrier.", "At one or more charges, the potentials at the distant atoms, on which the correction for the supercell's size is aligned, disagree among themselves. So that correction is unusually uncertain there, and the values that it's likeliest to spoil aren't given.", "With two or more holes, this defect may have a lower structure than the search found, since the atoms around it can then bond or move in more ways than were tried. So the values that this is likeliest to change aren't given, and the others are for the structures that were found.", "The remaining notes are on the crystal's structure and ground state.", "An estimate puts this formula's other structure higher. It rests on a stored DFT result in our DFT code's r²SCAN+rVV10, shifted by a fit to the scale of our DFT code's r²SCAN. Only the shift depends on a structure that a learned potential relaxed."]}, "run_times": {"this_property": ["Our DFT code, r²SCAN single point (6 atoms, 5×5×5 k-mesh): 4 s on 4 vCPUs (Intel Xeon 6975P-C).", "Our DFT code, HSE06 single point with band energies (6 atoms, 75 k-points, bands at 2 k-points): 12 s on 16 vCPUs (Intel Xeon).", "Our DFT code, r²SCAN single point with band energies (6 atoms, 7×7×7 k-mesh, bands at 4 k-points): 6 s on 4 vCPUs (Intel Xeon).", "Our DFT code, r²SCAN DFPT Γ-point phonons, permittivity and Born charges with their ground state (6 atoms, 5×5×5 k-mesh, further k-points of its own for the field's response): 17 s on 4 vCPUs (AMD EPYC).", "pydefect, finite-size charge corrections, 18 runs: 2 to 3 s each on 4 vCPUs, summing to 44 s.", "Our DFT code, r²SCAN single point, 6 runs (78 atoms, 1 k-point): from 31 s (charged cell) to 75 s (spin-polarised, charged cell) on 4 vCPUs (Intel Xeon), summing to 4.6 min.", "Its runs, timed or not, include those on the perfect crystal, and any on an element, but not those behind its hull of competing phases."]}}